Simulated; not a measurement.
{"formula": "Ag2ZnSnS4", "space_group": "I-42m", "property": "point defect", "of": {"defect": "Ni on Sn's site"}, "method": {"name": "HSE06 supercell at one k-point, with the atoms held where r²SCAN left them after a search in PBEsol, and corrected for its size", "program": "VASP 6.6.1, with our DFT code for the band gap and the permittivities, and pydefect 0.10.1 for the correction", "known_error": "Twelve levels of V to Ni in five semiconductors, none an oxide or halide, lay 0.2 eV too near the valence band on average and up to 0.75."}, "notes": ["Charges from +2 to −4 were calculated, in a supercell of 48 atoms whose images lie 10.6 Å apart. There, at one mean-value k-point, away from Γ, VASP relaxed 31 defect structures with PBEsol, and then, with r²SCAN, the best at each charge that the defect held. A relaxation stops, often at its first step in the second functional, once it is predicted to gain under 4 meV more in the first or 8 meV in the second, and that gain is counted. One that runs out of steps may have up to 50 meV left. The size correction (after Kumagai and Oba) uses a static permittivity of 8.8 to 10.3 by axis.", "Where Ni has a partly filled d or f shell, its levels are less sure, since its structures and spins are r²SCAN's, and a hybrid too can misplace such a shell.", "Only the nearest neighbours are listed, so longer bonds may be left out.", "The remaining notes are on the crystal's structure and ground state.", "A real form can lie above another if it is made at high pressure or temperature. DFT can also misrank two forms, as r²SCAN puts rutile above anatase, and hcp Co above bcc.", "r²SCAN puts Cu's and Ag's filled d levels too high, so such a compound's gap is typically 0.6 to 1.1 eV too narrow, and can close."], "caution": "The crystal's structure or ground state is in some doubt; see the notes after the results.", "structure": {"cell": {"a": 5.482, "c": 12.202}, "sites": [["Ag", "4d", 0, 0.5, 0.25], ["Zn", "2a", 0, 0, 0], ["Sn", "2b", 0, 0, 0.5], ["S", "8i", 0.2442, 0.2442, 0.1145]], "relaxed_in": "r²SCAN", "starting_structure": "a calculated one from the Materials Project"}, "values": {"host_band_gap_eV": 1.34, "stable_charges": [0, -1, -2], "transition_levels": [{"charges": "0/-1", "above_valence_band_eV": 0.35, "below_conduction_band_eV": 0.99}, {"charges": "-1/-2", "above_valence_band_eV": 1.03, "below_conduction_band_eV": 0.32}]}, "ground_state": {"method": "r²SCAN", "program": "our DFT code", "energy_above_hull_meV_per_atom": 20, "magnetic_order": "none"}, "notes_on_the_results": {"notes": ["VASP then ran HSE06 on four of the defect's structures and on the perfect cell, with the atoms held. Those are the states that were stable in r²SCAN or might become so, and the hybrid hasn't tested any other charge. The valence-band top is the perfect cell's highest level, moved by r²SCAN's step from its k-point to the true top, and the gap of 1.3 eV is HSE06's by our DFT code. These values leave out spin–orbit coupling, which narrows the ground state's gap by 0.02 eV.", "As the Fermi level rises through the gap, the defect's charge goes from 0 to −1, then −2. (0/−1) lies 0.35 eV above the valence-band top and 0.99 eV below the conduction-band bottom. (−1/−2) lies 1.03 eV above the valence-band top and 0.32 eV below the conduction-band bottom. No positive state was found to be stable in the gap (though the crossing (+1/0) lies only 0.07 eV inside the valence band).", "Counting from the valence-band top, the study from r²SCAN's energies, in the same gap, has (+1/0) at 0.27 eV; (0/−1) at 0.68 eV.", "At a charge of −2, with two unpaired electrons and 86% of the atoms' spin on one Ni, it has 4 S at 2.27 Å, where Sn had 4 S at 2.43 Å. At a charge of −1, with three unpaired electrons and 63% of the atoms' spin on one Ni, it has 4 S at 2.23 Å, where Sn had 4 S at 2.43 Å. At a charge of 0, with four unpaired electrons and 47% of the atoms' spin on one Ni, it has 4 S at 2.22 Å, where Sn had 4 S at 2.43 Å.", "The remaining notes are on the crystal's structure and ground state.", "The crystal lies 20 meV per atom above another structure of this formula, one from Alexandria in space group I-4."]}, "run_times": {"this_property": ["Our DFT code, HSE06 single point with band energies (8 atoms, 75 k-points, bands at 1 k-point): 33 s on 16 vCPUs (AMD EPYC).", "Our DFT code, r²SCAN single point with band energies (8 atoms, 147 k-points, bands at 4 k-points): 6 s on 4 vCPUs (AMD EPYC).", "Our DFT code, r²SCAN DFPT Γ-point phonons, permittivity and Born charges with their ground state (8 atoms, 200 k-points, 600-point k-mesh for the density and further k-points of its own for the field's response): 5.3 min on 4 vCPUs (Intel Xeon 6975P-C).", "pydefect, finite-size charge corrections, 37 runs: 2 to 3 s each on 4 vCPUs (AMD EPYC), summing to 89 s.", "Its runs, timed or not, include those on the perfect crystal, and the semilocal search for the defect's structures."]}}